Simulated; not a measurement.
{"formula": "Cu10Hg3Zn2Sn5S20", "space_group": "C2", "property": "surface energy and band edges", "of": {"face": "(0 0 1)", "terminations": ["half a plane of Hg, with S at 0.60 Å, Cu at 1.24 Å, S at 2.02 Å, Sn at 2.53 Å, S at 3.00 Å, Cu at 3.76 Å, S at 4.44 Å, Hg at 5.03 Å, S at 5.62 Å, Cu at 6.30 Å, S at 7.01 Å, Sn at 7.55 Å and S at 8.11 Å beneath it as cut", "half a plane of Hg, with S at 0.60 Å, Cu at 1.24 Å, S at 2.02 Å, Sn at 2.53 Å, S at 3.00 Å, Cu at 3.77 Å, S at 4.44 Å, Hg at 5.03 Å, S at 5.62 Å, Cu at 6.29 Å, S at 7.01 Å, Sn at 7.55 Å and S at 8.11 Å beneath it as cut"]}, "method": {"name": "r²SCAN on a slab, with HSE06 for the band edges that are marked so", "program": "dft", "known_error": "In our tests on ten faces, ionisation energies were on average 0.4 eV off in HSE06 and 0.8 in r²SCAN, and up to 1.1 and 1.7 too low (MgO), and seven faces' affinities 0.3 and 0.4 eV off on average, and up to 0.9 and 1.2; the surface energy is untested."}, "notes": ["The cut leaves half of one plane on each side, and a face that ends in a whole plane can have very different values.", "The slab's two sides differ, so its energy and stress are their means, and any pair of numbers is in the order of the terminations.", "The slab is bare and stoichiometric. A learned potential (PET-OMat) chose its cut and starting positions, from which r²SCAN relaxed it, with its middle held. A reconstruction may have been missed.", "The values leave out spin–orbit coupling.", "The remaining notes are on the crystal's structure and ground state.", "r²SCAN puts Cu's and Ag's filled d levels too high, so such a compound's gap is typically 0.6 to 1.1 eV too narrow, and can close."], "caution": "Some of these results are doubtful; see the notes after them.", "values": {"mean_surface_energy_J_per_m2": 0.44, "ionisation_energy_eV": [5.01, 4.97], "electron_affinity_eV": [4.89, 4.85], "ionisation_energy_hse06_eV": [5.52, 5.5], "electron_affinity_hse06_eV": [4.66, 4.64], "mean_tensile_surface_stress_averaged_over_directions_N_per_m": -0.1, "outer_atoms_move_out_from_slab_middle_A": [{"Hg": -0.95}, {"Hg": -0.97}]}, "structure": {"cell": {"a": 12.218, "b": 5.508, "c": 24.617, "beta": 90.49}, "sites": [["Cu", "4c", -0.0058, 0, 0.2557], ["Cu", "4c", 0.105, 0.5008, 0.6449], ["Cu", "4c", 0.0957, 0.5053, 0.1529], ["Cu", "4c", 0.1979, 0.0042, 0.0504], ["Cu", "4c", 0.202, -0.0039, 0.5485], ["Hg", "2a", 0, 0.5002, 0], ["Hg", "4c", 0.2081, 0.5016, 0.7958], ["Zn", "4c", 0.0949, -0.0017, 0.4031], ["Sn", "2b", 0, 0.4981, 0.5], ["Sn", "4c", 0.1031, 0.0024, 0.8974], ["Sn", "4c", 0.1915, 0.5002, 0.3067], ["S", "4c", 0.0408, 0.7631, 0.8196], ["S", "4c", 0.0352, 0.7576, 0.3295], ["S", "4c", 0.0581, 0.2393, 0.5754], ["S", "4c", 0.0584, 0.2447, 0.0822], ["S", "4c", 0.1274, 0.2681, 0.2284], ["S", "4c", 0.1469, 0.2398, 0.7151], ["S", "4c", 0.1564, 0.7521, 0.4755], ["S", "4c", 0.1652, 0.7648, 0.9755], ["S", "4c", 0.2351, 0.7461, 0.1217], ["S", "4c", 0.2512, 0.7362, 0.6183]], "relaxed_in": "r²SCAN", "starting_structure": "a calculated one from the Materials Project", "slab": {"atoms": 160, "thickness_A": 49.2, "surface_cell": {"a": 6.7, "b": 10.28, "gamma": 102.2}}}, "ground_state": {"method": "r²SCAN", "program": "dft", "energy_above_hull_meV_per_atom": 8, "magnetic_order": "none"}, "notes_on_the_results": {"notes": ["Those differ slightly, which adds to the error of any difference between the runs, and can by itself fail a check.", "Relaxing moves Hg atoms by up to 1.1 Å, so the values are of a face that has rearranged, and may no longer end as it was cut.", "The cut breaks 5.9 Cu–S (2.30 Å) and 5.9 Hg–S (2.56 to 2.57 Å) bonds per nm², for the two new faces together.", "Another cut of this face gives 0.54 J/m², as the mean of its two sides.", "Another cut of this face gives 0.44 J/m², as the mean of its two sides.", "Another cut of this face gives 0.48 J/m².", "The remaining notes are on the crystal's structure and ground state.", "The ground state's band edges weren't searched for again with spin–orbit coupling, so its gap with that may be too wide."]}, "run_times": {"this_property": ["The learned potential PET-OMat, first guess at the structure, which DFT may not use (40 atoms): 13 s on 4 vCPUs (AMD EPYC).", "The learned potential PET-OMat, screening and relaxations of candidate slabs, 8 runs: from 8 s (at most 128 atoms) to 8.0 min (at most 128 atoms, 13 faces) on 16 vCPUs, summing to 23 min.", "r²SCAN single point, 38 runs: from 36 s (40 atoms, 55 k-points) to 17 min (120 atoms, 30 k-points, cell with vacuum) on 16 vCPUs, summing to 3.6 h.", "r²SCAN single point, 12 runs (cell with vacuum): from 11 min (240 atoms, 6 k-points) to 26 min (240 atoms, 18 k-points) on 32 vCPUs (Intel Xeon), summing to 3.5 h.", "r²SCAN single point, 3 runs (40 atoms): from 11 s (306 k-points) to 12 s (378 k-points) on one H100 GPU, summing to 35 s.", "r²SCAN single point, 3 runs: from 2.3 min (80 atoms, 36 k-points) to 11 min (120 atoms, 18 k-points, cell with vacuum) on 16 vCPUs (AMD EPYC), summing to 20 min.", "r²SCAN single point (80 atoms, 18 k-points, cell with vacuum): 7.6 min on 4 vCPUs (AMD EPYC).", "r²SCAN relaxation in a fixed cell, 3 runs (cell with vacuum, 5 steps): from 2.2 min (80 atoms, 8 k-points) to 17 min (120 atoms, 12 k-points) on 16 vCPUs, summing to 23 min.", "r²SCAN relaxation in a fixed cell, 2 runs (200 atoms, 12 k-points, cell with vacuum): 13 min (6 steps) and 17 min (7 steps) on 32 vCPUs (Intel Xeon).", "r²SCAN relaxation in a fixed cell, 16 runs (cell with vacuum): from 60 s (40 atoms, 16 k-points, 5 steps) to 17 min (120 atoms, 14 k-points, 6 steps) on 16 vCPUs, summing to 1.9 h.", "HSE06 single point with band energies (40 atoms, 15 k-points, bands at 1 k-point): 2.1 min on 32 vCPUs (Intel Xeon).", "HSE06 single point (40 atoms, 15 k-points): 3.8 min on 32 vCPUs (AMD EPYC).", "HSE06 single point with band energies (40 atoms, 15 k-points, bands at 5 k-points): 1.8 min on 32 vCPUs (AMD EPYC).", "r²SCAN single point with band energies, 5 runs: from 31 s (40 atoms, 25 k-points, bands at 1 k-point) to 21 min (160 atoms, 18 k-points, bands at 18 k-points, cell with vacuum) on 16 vCPUs (Intel Xeon), summing to 52 min.", "HSE06 single point, 6 runs (cell with vacuum): from 3.3 min (40 atoms, 12 k-points) to 14 min (80 atoms, 4 k-points) on 16 vCPUs, summing to 54 min.", "Together these used 268 vCPU-hours and 35 s of an H100.", "These runs were for 12 cuts of its faces together."]}}